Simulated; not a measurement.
{"formula": "C24H32N4O6", "space_group": "P-1", "property": "relaxed structure and formation energy", "method": {"name": "r²SCAN+rVV10", "program": "dft", "known_error": "On molecular and organic crystals with hydrogen in our tests, none with a Hubbard U, it put 14 formation energies 0.1 eV per atom below their measured enthalpies, and made volumes 5% too small, on average. Its competing phases and elements may have used any of our builds. Put on one zero, their energies agreed within 0.13 meV per atom in nine of ten, but about one magnetic run in fifty ended in another state."}, "notes": ["The hull is built from a list of measured and predicted phases of these elements, in the same method. Most of those were relaxed by a learned potential and then loosely by DFT, which in a few left the potential's cell as it was.", "The formation energy leaves out zero-point energy, which matters with so much hydrogen, and in our tests those of compounds rich in N–H bonds lay 0.06 to 0.19 eV per atom below their measured enthalpies.", "The cohesive energy is relative to free atoms, and not to free molecules.", "An organic compound can lie far above the hull and still keep, since its bonds change only over high barriers.", "The groups are judged by their atoms' distances, and leave out bonds to metals.", "A label such as C1 counts that element's sites, in the structure's order.", "The formation energy is relative to graphite, H₂ molecules, O₂ molecules and N₂ molecules.", "Our list of phases has no other structure of this formula, so none was compared.", "In a crystal of molecules, the gap in r²SCAN+rVV10 was typically 35 to 45% narrower than by G₀W₀ in our tests."], "structure": {"cell": {"a": 5.093, "b": 5.142, "c": 20.908, "alpha": 97.24, "beta": 94.67, "gamma": 90.56}, "sites": [["C", "2i", 0.0094, 0.1205, 0.2841], ["C", "2i", 0.036, 0.4227, 0.5281], ["C", "2i", 0.0423, 0.7242, 0.7651], ["C", "2i", 0.2025, 0.7252, 0.455], ["C", "2i", 0.2191, 0.1023, 0.0778], ["C", "2i", 0.2411, 0.1665, 0.3243], ["C", "2i", 0.2588, 0.9339, 0.1314], ["C", "2i", 0.3242, 0.0045, 0.3767], ["C", "2i", 0.3425, 0.5149, 0.264], ["C", "2i", 0.3879, 0.4129, 0.0073], ["C", "2i", 0.4109, 0.3675, 0.3135], ["C", "2i", 0.4498, 0.2761, 0.0673], ["H", "2i", 0.0589, 0.076, 0.607], ["H", "2i", 0.0458, 0.2215, 0.0874], ["H", "2i", 0.0844, 0.6553, 0.1675], ["H", "2i", 0.1283, 0.0363, 0.711], ["H", "2i", 0.1157, 0.5569, 0.5703], ["H", "2i", 0.1603, -0.0298, 0.0336], ["H", "2i", 0.1921, 0.2848, 0.5158], ["H", "2i", 0.2178, 0.7621, 0.7982], ["H", "2i", 0.2113, 0.5301, 0.014], ["H", "2i", 0.2919, 0.8482, 0.4981], ["H", "2i", 0.3353, 0.2668, 0.9652], ["H", "2i", 0.3536, 0.588, 0.4387], ["H", "2i", 0.3747, 0.8432, 0.9382], ["H", "2i", 0.4063, 0.5932, 0.6565], ["H", "2i", 0.4672, 0.6737, 0.2532], ["H", "2i", 0.5037, 0.5783, 0.8902], ["O", "2i", 0.06, 0.7648, 0.13], ["O", "2i", 0.4387, 0.0178, 0.6064], ["O", "2i", 0.4479, 0.9507, 0.1716], ["N", "2i", 0.1203, 0.4702, 0.2255], ["N", "2i", 0.1343, 0.8864, 0.4039]], "relaxed_in": "r²SCAN+rVV10", "before_relaxation": {"source": "a measured one from the Crystallography Open Database", "space_group": "P-1", "cell": {"a": 5.122, "b": 5.204, "c": 21.502, "alpha": 94.96, "beta": 95.4, "gamma": 91.63}, "sites": [["C", "2i", 0.0119, 0.1227, 0.2869], ["C", "2i", 0.0345, 0.4199, 0.5274], ["C", "2i", 0.0426, 0.7207, 0.7616], ["C", "2i", 0.2045, 0.7263, 0.4558], ["C", "2i", 0.212, 0.1143, 0.0797], ["C", "2i", 0.2422, 0.1704, 0.3261], ["C", "2i", 0.2528, 0.947, 0.1331], ["C", "2i", 0.3266, 0.0067, 0.3781], ["C", "2i", 0.3383, 0.5212, 0.2664], ["C", "2i", 0.3848, 0.4201, 0.0086], ["C", "2i", 0.4091, 0.3733, 0.3154], ["C", "2i", 0.4478, 0.276, 0.0666], ["H", "2i", 0.027, 0.071, 0.604], ["H", "2i", 0.0684, 0.2317, 0.0883], ["H", "2i", 0.076, 0.674, 0.1663], ["H", "2i", 0.1066, 0.0145, 0.7069], ["H", "2i", 0.1092, 0.5349, 0.5643], ["H", "2i", 0.1523, 0.0019, 0.0412], ["H", "2i", 0.1694, 0.2961, 0.5162], ["H", "2i", 0.1993, 0.7552, 0.7888], ["H", "2i", 0.2382, 0.5353, 0.016], ["H", "2i", 0.284, 0.8348, 0.4932], ["H", "2i", 0.325, 0.2934, 0.9727], ["H", "2i", 0.3359, 0.602, 0.4427], ["H", "2i", 0.4032, 0.8371, 0.9399], ["H", "2i", 0.431, 0.5899, 0.6588], ["H", "2i", 0.4523, 0.6608, 0.2594], ["H", "2i", 0.4997, 0.5985, 0.8968], ["O", "2i", 0.0554, 0.7761, 0.1325], ["O", "2i", 0.4379, 0.0156, 0.6057], ["O", "2i", 0.4388, 0.9658, 0.1725], ["N", "2i", 0.1165, 0.476, 0.2284], ["N", "2i", 0.1373, 0.8896, 0.4052]]}}, "values": {"formation_energy_eV_per_atom": -0.287, "energy_above_hull_meV_per_atom": 136, "cohesive_energy_eV_per_atom": 4.77, "band_gap_eV": 3.08, "gap_is_direct": false, "least_direct_gap_eV": 3.1, "density_g_per_cm3": 1.45, "volume_Å3_per_atom": 8.2, "magnetic_order": "none", "covalent_groups_of_non_metals_per_formula_unit": {"C16H18N4O2": 1, "C8H14O4": 1}, "dimensions_of_bonding": 0, "is_polar": false, "nearest_neighbours_Å": {"H–N": 1.02, "H–O": 1.02, "C–H": 1.08, "C–O": 1.22, "C–N": 1.34, "C–C": 1.38}, "neighbours": {"C1 and C11": "1 H at 1.08 Å and 2 C at 1.38 to 1.39 Å (C–C–C 119°)", "C2, C5, C10 and C12": "2 H at 1.09 to 1.10 Å (105 to 107° apart) and 2 C at 1.50 to 1.53 Å (C–C–C 110 to 117°)", "C3 and C9": "1 H at 1.09 Å, 1 N at 1.34 Å and 1 C at 1.38 to 1.39 Å (N–C–C 122°)", "C4": "2 H at 1.09 and 1.10 Å (106° apart), 1 N at 1.46 Å and 1 C at 1.52 Å (N–C–C 112°)", "C6": "3 C (2 at 1.39 and 1 at 1.49 Å)", "C7": "2 O at 1.22 and 1.32 Å (124° apart) and 1 C at 1.50 Å", "C8": "1 O at 1.24 Å, 1 N at 1.34 Å and 1 C at 1.49 Å", "H1": "1 N at 1.02 Å, facing 1 O at 1.96 Å (N–H···O 166°)", "H2, H4, H5, H6, H7, H8, H9, H10, H11, H12, H13, H14, H15 and H16": "1 C at 1.08 to 1.10 Å", "H3": "1 O at 1.02 Å, facing 1 N at 1.63 Å (O–H···N 178°)", "O1": "1 H at 1.02 Å and 1 C at 1.32 Å", "O2 and O3": "1 C at 1.22 to 1.24 Å", "N1": "2 C at 1.34 Å (119° apart)", "N2": "1 H at 1.02 Å and 2 C at 1.34 and 1.46 Å (C–N–C 120°)"}, "lowest_mixture_of_other_formulas": [{"formula": "NH3·H2O", "space_group": "Pbca", "share_of_atoms": 0.424, "formation_energy_eV_per_atom": -0.675}, {"formula": "C", "share_of_atoms": 0.333}, {"formula": "CH4", "space_group": "I-43m", "share_of_atoms": 0.151, "formation_energy_eV_per_atom": -0.258, "structure_is_from": "the Materials Project"}, {"formula": "H2O", "space_group": "R-3", "share_of_atoms": 0.091, "formation_energy_eV_per_atom": -1.067, "structure_is_from": "the Materials Project"}], "energy_above_that_mixture_meV_per_atom": 136}, "measured": ["Measured at 120 K: a = 5.122 Å, b = 5.204 Å, c = 21.502 Å, α = 94.96°, β = 95.40° and γ = 91.63° (CrystEngComm, 2014; COD 7214408). The relaxed volume is 4.7% smaller. In the measured cell, the relaxed fractional coordinates put every atom but H within 0.10 Å of its measured place, and every H within 0.23 Å. A measured place of H is often rough, above all where it was found with X-rays, which hardly see H and put it too near the atom that it is bonded to."], "notes_on_the_results": {"notes": ["DFT reaches this structure both by itself and after a learned potential has taken the relaxation's first steps. No distortion of lower symmetry was looked for, except any that an order of spins or orbitals brings, so the crystal may be unstable against one.", "The strongest bonds, judged by their lengths, form separate C₁₆H₁₈O₂N₄ and C₈H₁₄O₄ groups, and the shortest contact between those is H–N at 1.63 Å. Between atoms other than H it is O–N at 2.65 Å.", "No moments survive from a start with parallel spins.", "The band gap is indirect, from a point near k = (0.13, 0.02, 0.31) to the zone-boundary point k = (0.5, 0, −0.5). The least direct gap lies at the zone-boundary point k = (0.5, 0, −0.5). Here k is in the reciprocal axes of the conventional cell."]}, "run_times": {"relaxation_and_ground_state": ["The learned potential PET-MAD, first guess at the structure, which DFT may not use (66 atoms): 28 s on 4 vCPUs (Intel Xeon).", "r²SCAN+rVV10 single point, 2 runs (66 atoms, 25 k-points, spin-polarised): 9 to 11 s each on 16 vCPUs (AMD EPYC).", "r²SCAN+rVV10 relaxation, 4 runs (66 atoms): from 10 s (25 k-points, 2 steps) to 48 s (25 k-points, 15 steps) on 16 vCPUs, summing to 88 s.", "r²SCAN+rVV10 single point with band energies, 2 runs (66 atoms, 25 k-points): 13 s (bands at 22 k-points) and 20 s (bands at 75 k-points) on 16 vCPUs.", "Together these used 39 vCPU-minutes."]}}